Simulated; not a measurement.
{"formula": "SrAg2NiF6", "space_group": "P2_1/c", "property": "magnetic ground state among collinear orders", "method": {"name": "r²SCAN+U (U = 2.4 eV on Ni)", "program": "dft", "known_error": "On oxides and halides with a U in our tests, it told rightly whether a magnet has a net moment or is an antiferromagnet in 158 of 184, missed measured ordered moments by 0.3 μB on average, and gave an order to 10 of 11 that really have none. Its competing phases and elements may have used any of our builds. Put on one zero, their energies agreed within 0.13 meV per atom in nine of ten, but about one magnetic run in fifty ended in another state."}, "notes": ["The moments are spins alone, and a site's is that within a sphere whose radius is about 0.4 of its atom's shortest bond.", "In our tests on five chlorides and bromides, the gap in r²SCAN with a U was up to 1.5 eV too narrow. We have tested no fluoride, whose gap may be several eV too narrow."], "caution": "Some of these results are doubtful; see the notes after them.", "structure": {"cell": {"a": 5.79, "b": 5.989, "c": 10.022, "beta": 123.95}, "sites": [["Ag", "4e", 0.2725, 0.059, 0.7518], ["Sr", "2a", 0, 0, 0], ["Ni", "2d", 0.5, 0, 0.5], ["F", "4e", 0.1535, 0.0567, 0.277], ["F", "4e", 0.2845, 0.6786, 0.0626], ["F", "4e", 0.4025, 0.2217, 0.072]], "relaxed_in": "r²SCAN+U (U = 2.4 eV on Ni)", "starting_structure": "a calculated one from the Alexandria database"}, "values": {"magnetic_order": "ferromagnetic", "kind_of_order_is_decided_in_this_method": false, "net_moment_μB_per_formula_unit": 2.0, "magnetisation_T": 0.16, "site_moments_μB": {"Ni": 1.75}, "list_of_orders": [{"order": "spins opposed in all of the Ni–Ni pairs at 5.79 Å, none at 5.84 Å and none at 5.99 Å", "energy_meV_per_magnetic_atom": -0.1}, {"order": "spins opposed in all of the Ni–Ni pairs at 5.79 Å, all at 5.84 Å and none at 5.99 Å", "energy_meV_per_magnetic_atom": -0.1}, {"order": "spins opposed in all of the Ni–Ni pairs at 5.79 Å, half at 5.84 Å and none at 5.99 Å", "energy_meV_per_magnetic_atom": -0.1}, {"order": "spins opposed in none of the Ni–Ni pairs at 5.79 Å, half at 5.84 Å and all at 5.99 Å", "energy_meV_per_magnetic_atom": -0.1}, {"order": "parallel spins", "energy_meV_per_magnetic_atom": 0}]}, "ground_state": {"method": "r²SCAN+U", "program": "dft", "energy_above_hull_meV_per_atom": 62}, "notes_on_the_results": {"notes": ["By their coarse meshes of k-points, the list's energies can be several meV off.", "The lowest orders that were compared lie within 1 meV per magnetic atom of each other, so in this method the crystal would order only below about 10 K, if at all, unless other pairs of spins couple more strongly.", "The magnetic order is undecided, since the lowest states are too close to rank with confidence. One of them has opposed spins and no net moment, and the values are for another.", "This is the lowest state found from nine collinear starts. The list's distances and energies, per Ni, are from rougher runs with fewer k-points, on the structure relaxed from parallel spins. The differences below zero are too small for those runs to tell, and the lowest had no final run. The list leaves out further states, from 0.0 up."]}}